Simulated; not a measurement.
{"formula": "Ni2As2O7", "space_group": "C2/m", "property": "phonon spectrum", "method": {"name": "harmonic phonons by finite displacements in r²SCAN+U", "program": "Our DFT code for the forces and phonopy 4.13 for the interpolation, with our own scripts for the force constants and sums", "known_error": "In our tests of r²SCAN, 11 of 136 crystals with a measured structure had an imaginary mode, and in 7 crystals whose lowest mode was at 20i to 73i cm⁻¹, VASP's lay within 9 cm⁻¹ of it."}, "notes": ["The force constants are from frozen waves at 9 distinct wavevectors, on a superlattice that is at least 10 Å across.", "The LO–TO splitting is from Born charges and ε∞ found by perturbation theory in our DFT code with PBEsol+U, on the crystal as relaxed in PBEsol+U, with a U of 6.2 eV on Ni, so the longitudinal modes and the highest frequency are less sure than the rest.", "The optical frequencies at Γ are without the shift of the longitudinal modes.", "The zone's boundary is listed only where a wave doubles the cell.", "The dispersion's lines are in the reciprocal axes of the conventional cell, and run from Γ up to the wave that doubles the primitive cell. A point with * is interpolated, which is least sure for the lowest branches, and can make a real mode imaginary. At ζ = 0 the longitudinal modes have their shift for that direction.", "A negative frequency is an imaginary one.", "Wavevectors q are in the reciprocal axes of the conventional cell. After ≡ comes the shortest equivalent one.", "The remaining notes are on the crystal's structure and ground state.", "A real form can lie above another if it is made at high pressure or temperature. DFT can also misrank two forms, as r²SCAN puts rutile above anatase, and hcp Co above bcc.", "In our tests on oxides of divalent Mn or Ni, the gap in r²SCAN with a U was mostly too narrow, by up to 1.8 eV.", "r²SCAN+U can choose the wrong magnetic order, or give one to a crystal that really has none."], "caution": "Some of these results are doubtful; see the notes after them.", "structure": {"cell": {"a": 6.466, "b": 8.506, "c": 4.752, "beta": 101.93}, "sites": [["Ni", "4g", 0, 0.3123, 0], ["As", "4i", 0.2381, 0, 0.4014], ["O", "2c", 0, 0, 0.5], ["O", "4i", 0.402, 0, 0.7286], ["O", "8j", 0.2385, 0.1668, 0.2131]], "relaxed_in": "r²SCAN+U (U = 2.4 eV on Ni)", "starting_structure": "a calculated one from the Materials Project"}, "values": {"has_imaginary_modes": true, "most_imaginary_frequency_cm-1": -96, "most_imaginary_at": "q = (1, 0, 1/2) ≡ (0, 1, 1/2)", "highest_frequency_cm-1": 1095, "optical_frequencies_at_gamma_cm-1": [-91, -57, 152, 166, 169, 192, 194, 206, 229, 260, 263, 295, 322, 323, 326, 342, 367, 369, 398, 429, 457, 505, 506, 788, 798, 822, 835, 860, 869, 1030], "highest_longitudinal_frequency_at_gamma_cm-1": 1095, "frequencies_at_zone_boundary_cm-1": {"q = (1, 0, 1/2) ≡ (0, 1, 1/2)": [-96, -64, 106, 128, 140, 149, 155, 158, 160, 169, 195, 245, 250, 271, 291, 295, 304, 340, 358, 381, 390, 411, 439, 450, 482, 518, 791, 800, 827, 841, 867, 896, 1034], "q = (1, 0, 0) ≡ (0, 1, 0)": [-90, 46, 101, 120, 136, 140, 166, 175, 177, 200, 211, 238, 245, 271, 277, 281, 329, 333, 340, 373, 393, 412, 430, 433, 516, 529, 792, 819, 824, 836, 855, 915, 1038], "q = (1/2, 1/2, 1/2)": [-86, -41, 92, 126, 131, 155, 163, 164, 175, 207, 220, 226, 232, 258, 280, 287, 327, 341, 364, 389, 397, 401, 467, 470, 478, 497, 766, 815, 821, 852, 872, 894, 1048], "q = (0, 0, 1/2)": [-86, -53, 110, 111, 129, 130, 160, 186, 198, 206, 228, 233, 238, 249, 263, 283, 319, 346, 361, 384, 385, 401, 423, 482, 486, 510, 802, 819, 825, 827, 865, 917, 1041], "q = (1/2, 1/2, 0)": [-76, -38, 80, 98, 120, 142, 153, 161, 181, 202, 219, 232, 241, 265, 301, 305, 329, 340, 353, 373, 388, 396, 451, 474, 494, 532, 788, 804, 836, 849, 872, 877, 1064]}, "dispersion_cm-1": {"(ζ, 0, 0)": {"ζ = 0": [-57, -43, 0, 0, 0, 152, 166, 169, 192, 194, 206, 245, 260, 263, 310, 323, 326, 342, 358, 367, 369, 398, 457, 505, 506, 525, 794, 822, 829, 835, 860, 869, 1082], "ζ = 1/2*": [-77, -28, 69, 99, 124, 143, 152, 165, 170, 192, 214, 234, 262, 264, 298, 307, 325, 345, 352, 378, 379, 399, 450, 466, 513, 530, 787, 822, 825, 847, 849, 891, 1069], "ζ = 1": [-90, 46, 101, 120, 136, 140, 166, 175, 177, 200, 211, 238, 245, 271, 277, 281, 329, 333, 340, 373, 393, 412, 430, 433, 516, 529, 792, 819, 824, 836, 855, 915, 1038]}, "(0, ζ, 0)": {"ζ = 0": [-91, -31, 0, 0, 0, 152, 166, 169, 192, 194, 210, 229, 260, 271, 295, 322, 323, 326, 342, 367, 369, 429, 430, 457, 505, 526, 788, 798, 835, 860, 869, 901, 1030], "ζ = 1/2*": [-90, 15, 52, 76, 115, 145, 159, 178, 181, 206, 221, 228, 233, 283, 288, 299, 327, 328, 344, 368, 377, 421, 428, 448, 514, 524, 790, 805, 831, 856, 856, 909, 1034], "ζ = 1": [-90, 46, 101, 120, 136, 140, 166, 175, 177, 200, 211, 238, 245, 271, 277, 281, 329, 333, 340, 373, 393, 412, 430, 433, 516, 529, 792, 819, 824, 836, 855, 915, 1038]}, "(0, 0, ζ)": {"ζ = 0": [-88, -57, 0, 0, 0, 152, 166, 170, 192, 194, 206, 260, 263, 267, 316, 323, 326, 341, 342, 367, 369, 398, 430, 457, 505, 506, 788, 822, 835, 860, 869, 888, 1039], "ζ = 1/4": [-87, -57, 63, 71, 115, 144, 158, 163, 192, 205, 221, 239, 248, 264, 286, 310, 323, 345, 357, 374, 377, 402, 426, 463, 501, 508, 796, 819, 823, 847, 867, 907, 1040], "ζ = 1/2": [-86, -53, 110, 111, 129, 130, 160, 186, 198, 206, 228, 233, 238, 249, 263, 283, 319, 346, 361, 384, 385, 401, 423, 482, 486, 510, 802, 819, 825, 827, 865, 917, 1041]}}, "density_of_states": {"bin_width_cm-1": 100, "percent_of_modes": [4, 19, 18, 17, 10, 4, 0, 3, 14, 1, 3], "percent_imaginary": 5.8}, "mean_frequency_cm-1": null, "zero_point_energy_meV_per_atom": null, "vibrational_entropy_J_per_K_mol_atoms": null, "isochoric_heat_capacity_J_per_K_mol_atoms": null}, "ground_state": {"method": "r²SCAN+U", "program": "our DFT code", "energy_above_hull_meV_per_atom": 34, "magnetic_order": "antiferromagnetic"}, "notes_on_the_results": {"notes": ["There are imaginary modes at 9 of the 9 wavevectors that were calculated. The lowest calculated mode is 96i cm⁻¹ at q = (1, 0, 1/2) ≡ (0, 1, 1/2). It has 87% of its kinetic energy on O and 13% on As. O moves furthest. So the crystal would distort at 0 K, unless zero-point motion prevents it. Heat can make such a structure stable, which harmonic phonons can't show.", "The sums over the modes don't count as values, since they need every mode to be real. With every imaginary mode, which is 5.8% of all, taken as a real one of the same size, the sums over the zone give a mean frequency of 394 cm⁻¹, a zero-point energy of 73.3 meV per atom, and at 298 K an entropy of 20.1 and a heat capacity of 18.3 J/(K·mol of atoms). The lowest gap in the spectrum runs from 538 to 763 cm⁻¹.", "The forces are those of its calculated antiferromagnetic order at 0 K.", "The remaining notes are on the crystal's structure and ground state.", "Another structure of this formula, a measured one (COD 2104873) in space group P1, lies 9 meV per atom below the crystal."]}, "run_times": {"this_property": ["Our DFT code, r²SCAN+U single point, 127 runs (spin-polarised): from 14 s (22 atoms, 64 k-points) to 62 s (44 atoms, 32 k-points) on 16 vCPUs (AMD EPYC), summing to 71 min.", "Our DFT code, PBEsol+U single point (22 atoms, 45 k-points, spin-polarised): 15 s on 4 vCPUs (AMD EPYC).", "Our DFT code, PBEsol+U single point (22 atoms, 144 k-points, spin-polarised): 16 s on 16 vCPUs (AMD EPYC).", "Our DFT code, PBEsol+U relaxation (22 atoms, 45 k-points, spin-polarised, 7 steps): 14 s on 16 vCPUs (Intel Xeon).", "Our DFT code, PBEsol+U single point with band energies, 2 runs (22 atoms, 144 k-points, spin-polarised): 20 s (bands at 27 k-points) and 24 s (bands at 89 k-points) on 16 vCPUs.", "Our DFT code, PBEsol+U DFPT permittivity and Born charges with their ground state (22 atoms, 75 k-points, 144-point k-mesh for the field's response in a reduced basis, spin-polarised): 4.8 min on 16 vCPUs (AMD EPYC).", "phonopy, phonon spectrum and thermal properties from given force constants (11 atoms): 4 s on 4 vCPUs (AMD EPYC).", "phonopy, phonon density of states from given force constants (11 atoms): 2 s on 4 vCPUs (AMD EPYC).", "phonopy, phonon dispersion from given force constants (11 atoms): 2 s on 4 vCPUs (AMD EPYC).", "Together these used 21 vCPU-hours."]}}